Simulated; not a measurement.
{"formula": "Cu2NpIrO8", "space_group": "Cmmm", "property": "band gap", "method": {"name": "HSE06, without phonons or spin–orbit coupling", "program": "dft", "known_error": "We have no test on such magnets, and in our tests on four magnetic dioxides of actinides HSE06 missed the measured gap by 0.3 eV on average."}, "notes": ["Whether the gap is direct is judged in the zone of the magnetic cell, which is twice as large as the crystal's primitive cell and folds its bands.", "HSE06 with spin–orbit coupling isn't set up here for magnets.", "Spin–orbit coupling, which is left out, splits a partly filled f shell, and may change this gap markedly.", "The remaining notes are on the crystal's structure and ground state.", "r²SCAN binds monovalent Cu in oxides too weakly against divalent Cu and the metal, by about 0.1 eV for each Cu atom in our test against measurement. So it makes Cu₂O unstable against CuO and Cu, though the real one is stable.", "A partly filled 5f shell has several states in r²SCAN, and a calculation can end in one that is up to 0.1 eV per atom above the lowest, with another gap and another ranking of the magnetic orders.", "The ground state's moments on neptunium are the spins alone, without the orbital moments that spin–orbit coupling brings. The real moments on neptunium, and their order, may be quite different, or they may vanish.", "r²SCAN puts the filled 5f levels of neptunium too high and the empty ones too low, which can close a gap.", "Without a U, r²SCAN can turn an insulating oxide or halide with moments into a metal.", "The magnetic orders were compared without spin–orbit coupling, which is strong on Ir, and can change which is lowest.", "r²SCAN can give a metal moments that are too large, or that the real one lacks, and can choose the wrong order."], "caution": "Some of these results are doubtful; see the notes after them.", "values": {"band_gap_eV": 0.24, "gap_type": "indirect", "least_direct_gap_eV": 0.34, "band_gap_with_spin_orbit_eV": null}, "structure": {"cell": {"a": 6.41, "b": 6.543, "c": 6.31}, "sites": [["Cu", "4k", 0, 0, 0.2638], ["Np", "2b", 0.5, 0, 0], ["Ir", "2c", 0.5, 0, 0.5], ["O", "4g", 0.1958, 0, 0], ["O", "4h", 0.2067, 0, 0.5], ["O", "8n", 0, 0.2975, 0.2638]], "relaxed_in": "r²SCAN", "starting_structure": "a calculated one from the Alexandria database"}, "ground_state": {"method": "r²SCAN", "program": "dft", "energy_above_hull_meV_per_atom": 42, "band_gap_eV": 0.0, "band_gap_with_spin_orbit_eV": 0.0, "magnetic_order": "antiferromagnetic"}, "notes_on_the_results": {"notes": ["HSE06's state is the lower of two that were found with the d or f orbitals filled differently, by 3 meV per atom.", "HSE06 can hold up moments and open a false gap in a compound of a 4d or 5d metal that is really a metal, as many ruthenates and molybdates are.", "The remaining notes are on the crystal's structure and ground state.", "In its magnetic order, a distortion strains the crystal by up to 0.4% and shifts atoms by up to 0.02 Å, which is averaged out in the structure that is given.", "Spin–orbit coupling takes the ground state's density of states at the Fermi level from 0.16 to 0.40 per eV per atom."]}, "run_times": {"this_property": ["HSE06 single point with band energies, 6 runs (24 atoms, 72 k-points, spin-polarised): from 17 min to 39 min (both of those: bands at 11 k-points) on 32 vCPUs (Intel Xeon), summing to 2.4 h.", "PBEsol+U single point, 6 runs (24 atoms, 12 k-points, spin-polarised): 22 to 36 s each on 4 vCPUs (Intel Xeon), summing to 3.0 min.", "PBEsol+U search for the lowest filling of the orbitals (24 atoms, 12 k-points, spin-polarised, light settings): 3.0 min on 4 vCPUs (Intel Xeon).", "Together these used 76 vCPU-hours."]}}